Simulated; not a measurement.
{"property": "core-level binding energies and their shifts (XPS)", "surface": "bare rutile TiO₂(110)", "species": "HCOOH (formic acid), after a reaction on the surface. It is split into CHO2 (bonded to the surface's Ti) and H (bonded to the surface's O). Within the adsorbate 1 O–H bond opened.", "structure_from": "r²SCAN+rVV10 in our DFT code relaxed it, after a search with a learned potential. That search was for the whole adsorbate and met this product on the way, so other products may lie lower, and the barrier to it wasn't calculated. In that functional it lies at -2.24 eV from the clean slab and the free adsorbate.", "series": ["Core levels of the products of the adsorption of HCOOH on the bare (110) faces of rutile oxides, changing the metal", "Core levels of the products of the adsorption of HCOOH on rutile TiO₂(110), changing how the surface is ended"], "slab": "The slab was cut from the bulk crystal, with 3 trilayers, of which the lowest is held. Its back has split water, which stands in for the crystal below. Here its cell has 80 O, 14 H, 36 Ti and C in all, on 1.15 nm², which makes 0.87 of the added species per nm². Binding on this face swings with the number of layers. On the bare slab, split water is bound about 0.1 eV (8%) more strongly than the mean for six and seven layers, and NH₃ within 2% of it. The slab's highest filled level lies in its lower half, about 0.3 eV inside the upper half's gap.", "definition": "A binding energy is the energy that takes one electron out of that atom's core shell, with the other electrons relaxed and the nuclei held, as in the main line of an X-ray photoelectron spectrum (XPS). It counts from the clean face's vacuum level, with the substrate's own lines held where they are on the clean face, as spectra are aligned in practice. A measured spectrum counts from the sample's Fermi level, and so lies several eV lower, so it's the distances between the lines here, the substrate's included, that compare with one. A shift is this line less the other, so that a positive one is a higher binding energy. Its initial-state part is the change in the depth of the shell's Kohn–Sham level without a hole, and its final-state part is the rest, which is negative where the hole is better screened. Satellites, multiplets and vibrations are left out.", "method": "Plane-wave PAW DFT in VASP 6.6.1, in r²SCAN, HSE06 and PBEsol, all on that one structure, with a cutoff of 450 eV, real-space projectors, Gaussian smearing of 0.05 eV, a shifted 2×2 mesh, and the Coulomb kernel cut off across the vacuum. The PAW files are O, H, Ti_sv and C. Each energy is the difference of two self-consistent total energies, with and without the hole (ΔSCF). The hole is spherical and has no spin, and the rest of the core is frozen. The runs have no spin. The electron leaves the slab. Our own classical correction turns the thin slab, with a hole in every cell, into a thick solid with one hole. It treats the hole as a charge in a layered dielectric (after Komsa and Pasquarello, Phys. Rev. Lett. 110, 095505, 2013), whose permittivity is the slab's own answer to a field in r²SCAN. With a hole the bands' fillings are held, with few or no empty bands, so VASP's warnings of too few bands and of their order are expected. The energy is minimised until a step gains under 3 meV, or for at most 16 steps (twice, if those still gain over 30), in PBEsol from the ground state's orbitals, and then in each other functional from the last one's. That aims at the state which grows out of the ground state, though where the hole pulls an empty level down, electrons can drift into it. HSE06 took one point of that mesh, plus r²SCAN's change from there to the whole mesh. Charges are Bader's, from critic2, and count the hole's own. They're only a rough guide to a shift, since a hole makes its atom's basin swell, and the border between two atoms of one element moves easily. So a species' gain of Bader electrons overstates what the hole draws from the slab, most of all where its atom is bonded to the surface. A bond here is a distance within about 0.4 Å of the sum of two covalent radii.", "scale": "The calculation gives only differences, so each functional is made to match one measured line of each element, which no shift depends on: O 1s at 539.9 eV in H2O gas (as given by Ozaki et al., 2016); C 1s at 290.84 eV in CH4 gas (as given by Wang and Chong, 2025); Ti 2p3/2 at 453.8 eV from the Fermi level in titanium (as given by the X-Ray Data Booklet), with HSE06 made to match r²SCAN on TiCl4 gas instead. ", "known_errors": "Our lab check was on OH, water and small molecules on oxides, half of them on TiO₂. r²SCAN missed 14 measured shifts between two lines of one element in one sample by 0.30 eV on average, or 11% of their mean size (HSE06 by 0.31 eV and PBEsol by 0.29 eV), and by 1.1 at most, and had the right sign in 14 of the 14 of 0.2 eV or more. It missed 4 distances between lines of unlike elements by 0.34 eV on average, or 0.16% (HSE06 by 0.26 eV and PBEsol by 0.53 eV), and by 0.5 at most. That met our own marks. A transition metal's own line in a compound is less sure: r²SCAN missed 6 measured shifts of Ti, Cr, Fe and Co between gases by 0.45 eV on average, or 18% (HSE06 by 0.30 eV). The scale of Ti is set in a metallic crystal, and carries over to other materials less well. On such scales r²SCAN's binding energies of gases were off from measurements by -0.1 to +0.1 eV for Sn, -1.2 to -0.3 eV for Ti, -1.1 to -0.3 eV for Cr, +0.3 to +0.4 eV for Fe and +0.2 to +0.9 eV for Co (at most 0.3%), and no other element was tested. A distance between such a line and another element's has that error too, and shifts between like compounds should be surer. On the molecules by which we chose the PAW files, r²SCAN's shifts differed on average from those of all-electron PySCF, whose whole core relaxes, by 0.03 eV for O (2%; 8 molecules; 0.05 eV in the final-state part alone), 0.05 eV for C (1%; 10 molecules; 0.03 eV in the final-state part alone) and 0.09 eV for Ti (3%; 3 molecules; 0.10 eV in the final-state part alone). In tests on a few insulators and semiconductors, a line moved by 0.03 eV on average and 0.16 at most with the holes twice as far apart, at the same coverage (21 holes, in PBEsol); by 0.03 eV on average and 0.10 at most with a thicker slab (9 holes, in PBEsol); by 0.01 eV on average and 0.08 at most with a finer k-mesh (15 holes, in PBEsol); by 0.03 eV on average and 0.13 at most with a cutoff of 600 eV and exact projectors (9 holes, in r²SCAN). Between our thin slabs of one compound, the distance of the substrate's own lines from each other varies by up to about 0.4 eV (0.7 in SrTiO₃). No shift of a surface species from a free molecule was checked against measurements, and such a one also has the error of the face's vacuum level. The lines are for this coverage, and include the field of the species in the other cells. In three PBEsol tests outside metals, a quarter of the coverage moved a line by 0.14 to 0.37 eV, or 14 to 27% of the species' change to the vacuum level. A line also depends on its structure: bonds 0.02 Å shorter moved one molecule's Hf 4f by 0.22 eV.", "substrate": {"about": "Its own lines are of a hole on one atom near the clean slab's middle, which is only 4 Å under its outermost atoms, moved by their initial-state shifts to the mean of that element's atoms there.", "binding_energy_eV": {"Ti 2p3/2": {"r²SCAN": 463.75, "HSE06": 464.07, "PBEsol": 463.3}, "O 1s": {"r²SCAN": 536.06, "HSE06": 536.14, "PBEsol": 536.12}}, "standard_deviation_of_those_atoms'_levels_in_r²SCAN_eV": {"Ti": 0.2, "O": 0.26}, "electronic_permittivity_in_the_slab's_middle_in_r²SCAN": 6.2, "change_of_the_vacuum_level_from_the_clean_face's_in_r²SCAN_eV": -0.62}, "lines": [{"line": "O 1s", "atom": "O1", "which_is": "O in CHO2, bonded to C, and to Ti of the surface", "atoms_like_it_with_itself": 2, "bond_lengths_ang": {"C": [1.26], "surface Ti": [2.04]}, "height_over_the_clean_face's_outermost_heavy_atom_ang": 0.7, "binding_energy_eV": {"r²SCAN": 538.09, "HSE06": 538.12, "PBEsol": 538.06}, "shifts": [{"from": "the substrate's own line", "eV": {"r²SCAN": 2.03, "HSE06": 1.98, "PBEsol": 1.94}, "initial-state_part_in_r²SCAN_eV": 0.66, "final-state_part_in_r²SCAN_eV": 1.37}, {"from": "free HCOOH's O bonded to C", "eV": {"r²SCAN": -0.79, "HSE06": -0.75, "PBEsol": -0.91}, "initial-state_part_in_r²SCAN_eV": 1.66, "final-state_part_in_r²SCAN_eV": -2.45}], "in_r²SCAN": {"bader_charge_without_and_with_the_hole_e": [-1.2, -0.71], "species'_gain_of_bader_electrons_with_the_hole": 0.27, "correction_for_the_hole's_images_already_included_eV": 2.78}}, {"line": "C 1s", "atom": "C2", "which_is": "C in CHO2, bonded to H and 2 O", "atoms_like_it_with_itself": 1, "bond_lengths_ang": {"H": [1.1], "O": [1.26, 1.26]}, "height_over_the_clean_face's_outermost_heavy_atom_ang": 1.3, "doubt": "Its energy was slow to settle, probably as electrons drifted into a level that the hole pulls down. So every functional's value may include some or all of that transfer, and a measured line may be split, or lie higher. ", "binding_energy_eV": {"r²SCAN": 294.53, "HSE06": 294.88, "PBEsol": 294.23}, "shifts": [{"from": "free HCOOH's C bonded to H and 2 O", "eV": {"r²SCAN": -1.2, "HSE06": -1.03, "PBEsol": -1.35}, "initial-state_part_in_r²SCAN_eV": 1.27, "final-state_part_in_r²SCAN_eV": -2.47}], "in_r²SCAN": {"bader_charge_without_and_with_the_hole_e": [1.64, 0.5], "species'_gain_of_bader_electrons_with_the_hole": 0.36, "correction_for_the_hole's_images_already_included_eV": 2.8}}, {"line": "Ti 2p3/2", "atom": "Ti3", "which_is": "surface Ti bonded to 5 O, and to O of the species", "atoms_like_it_with_itself": 2, "bond_lengths_ang": {"O": [1.93, 1.94, 1.95, 1.96, 1.96], "species O": [2.06]}, "height_over_the_clean_face's_outermost_heavy_atom_ang": -1.3, "doubt": "Its energy was slow to settle, probably as electrons drifted into a level that the hole pulls down. So every functional's value may include some or all of that transfer, and a measured line may be split, or lie higher. ", "binding_energy_eV": {"r²SCAN": 463.95, "HSE06": 464.32, "PBEsol": 463.49}, "shifts": [{"from": "the substrate's own line", "eV": {"r²SCAN": 0.21, "HSE06": 0.25, "PBEsol": 0.19}, "initial-state_part_in_r²SCAN_eV": 0.19, "final-state_part_in_r²SCAN_eV": 0.02}], "in_r²SCAN": {"bader_charge_without_and_with_the_hole_e": [2.34, 2.12], "correction_for_the_hole's_images_already_included_eV": 2.48}}, {"line": "O 1s", "atom": "O4", "which_is": "surface O bonded to H and 2 Ti", "atoms_like_it_with_itself": 1, "bond_lengths_ang": {"H": [0.96], "Ti": [2.01, 2.03]}, "height_over_the_clean_face's_outermost_heavy_atom_ang": 0.0, "binding_energy_eV": {"r²SCAN": 537.33, "HSE06": 537.41, "PBEsol": 537.27}, "shifts": [{"from": "the substrate's own line", "eV": {"r²SCAN": 1.27, "HSE06": 1.27, "PBEsol": 1.15}, "initial-state_part_in_r²SCAN_eV": -0.01, "final-state_part_in_r²SCAN_eV": 1.28}], "in_r²SCAN": {"bader_charge_without_and_with_the_hole_e": [-1.27, -0.8], "correction_for_the_hole's_images_already_included_eV": 2.62}}], "agreement_of_the_functionals": {"shifts_whose_sign_they_agree_on": 5, "shifts_whose_sign_they_disagree_on": 0, "their_mean_span": "0.15 eV, or 13% of the shifts' mean size"}, "clean_face's_top_atoms'_binding_energies_in_r²SCAN_eV": ["O bonded to 2 Ti, 0.0 Å deep: 535.33", "Ti bonded to 6 O, 1.1 Å deep: 463.20", "O bonded to 3 Ti, 1.1 Å deep: 536.12", "Ti bonded to 5 O, 1.4 Å deep: 463.79", "O bonded to 3 Ti, 2.6 Å deep: 535.43"], "structure": {"about": "In Å, with z along the outward normal. The atoms with lines are numbered, and the rest of the species and the slab's nearest atoms follow.", "cell_ang": [[10.972, 0.0, 0.0], [3.312, 10.46, 0.0], [0.0, 0.0, 23.0]], "atoms": ["O1 0.00 0.00 0.00", "C2 -0.92 -0.64 0.57", "Ti3 -2.11 -1.52 -2.02", "O4 -4.00 1.06 -0.72", "O -1.87 -1.26 0.01", "H -0.90 -0.65 1.67", "H -3.64 0.55 0.02", "O -0.19 -1.68 -2.06", "O -1.67 0.37 -2.08", "O -2.14 -1.54 -3.97", "O -4.06 -1.42 -1.89", "O -2.60 -3.41 -1.90", "Ti -5.32 0.15 -1.94", "Ti -2.74 2.02 -1.98", "Ti 0.28 0.20 -2.01", "O -4.07 1.12 -3.31", "O -6.39 1.83 -1.87", "O -4.02 3.57 -1.88", "O 0.76 2.09 -1.89", "O 2.21 0.10 -1.91", "O -1.64 2.78 -0.79", "Ti -4.48 -3.27 -2.20", "O -6.40 -0.66 -0.77", "O 2.14 -2.39 -0.76", "O -0.21 -4.11 -0.75", "Ti -0.90 -0.68 -5.20", "O -0.18 -4.20 -3.30", "O 0.29 0.23 -3.97", "O -4.51 -3.28 -3.99", "Ti 0.98 -3.30 -1.85"]}, "run_times": ["the ground state of a slab in VASP, in PBEsol and then r²SCAN, with its answer to a field (131 atoms): 3,649 s on 16 vCPUs (AMD EPYC).", "the ground state of a slab in VASP, in PBEsol and then r²SCAN and then HSE06 (131 atoms): 3,043 s on 16 vCPUs (Intel Xeon).", "a core hole of a slab in VASP, in PBEsol and then r²SCAN, 4 runs (131 atoms): 683 to 1,111 s each on 16 vCPUs (AMD EPYC, Intel Xeon).", "a core hole of a slab in VASP, in PBEsol and then r²SCAN and then HSE06, 4 runs (131 atoms): 2,003 to 3,397 s each on 16 vCPUs (AMD EPYC, Intel Xeon)."]}